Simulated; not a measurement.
{"formula": "ScIrSi2", "space_group": "Pnma", "property": "optical response and colour of a metal", "method": {"name": "r²SCAN", "program": "dft", "known_error": "In our tests on 21 metals, its reflectance near 633 nm missed the measured one by 4 percentage points in the median, but by 19 to 28 in copper, TiN and AuAl₂, and in an earlier test by 38 in VN."}, "notes": ["The spectrum is that of independent particles, without local fields or spin–orbit coupling. The free electrons' damping isn't calculated, but taken as 0.1 eV. The transitions between bands are smeared by 0.1 eV, and their lifetimes, which would smooth peaks and dips, are left out.", "A reflectance is a flat surface's at normal incidence, and the colour is that of its mirror reflection in daylight. They and ε are means over polarisations. The film is free-standing and has that mean ε, and the sunlight is AM1.5G. The sphere is far smaller than the wavelength, and a value for a range is a mean over photon energy.", "The lowest plasmon is taken as the first energy at which ε₁ rises through zero with an ε₂ under 2, or under 5 if that zero is sharp. The strongest peak of energy loss can lie far higher. Over 8 eV ε₁ often grazes zero, so the plasmon can be many eV wide, and another zero could have counted. Its energy hasn't been tested against measurement."], "values": {"unscreened_plasma_energy_of_free_electrons_eV": 2.54, "least_unscreened_plasma_energy_over_polarisations_eV": 1.14, "polarisation_of_plasmon_and_onset": "along b", "lowest_plasmon_eV": 19.89, "interband_onset_eV": null, "reflectance_percent": {"450 nm": 51, "550 nm": 50, "633 nm": 46, "650 nm": 46}, "permittivity_at_633_nm": {"ε1": 18, "ε2": 16}, "interband_ε2": {"0.5 eV": 21, "0.75 eV": 15, "1 eV": 17, "1.25 eV": 15, "1.5 eV": 13, "2 eV": 17, "3 eV": 19, "5 eV": 12}, "colour_CIELAB": {"L*": 76, "a*": -2, "b*": -1, "C*": 2}, "sunlight_absorbed_by_an_opaque_piece_percent": 52, "daylight_through_a_10_nm_film_percent": 20, "width_of_hyperbolic_range_eV": 0.05, "absorption_of_a_small_sphere_in_water_um2_per_um3": {"400 to 700 nm": 8.5, "700 to 1350 nm": 3.7}, "mean_interband_ε2_from_800_to_2500_nm": 16}, "structure": {"cell": {"a": 6.321, "b": 4.047, "c": 9.522}, "sites": [["Sc", "4c", 0.2354, 0.25, 0.1852], ["Ir", "4c", 0.0885, 0.25, 0.902], ["Si", "4c", 0.2317, 0.25, 0.4744], ["Si", "4c", 0.4611, 0.25, 0.8399]], "relaxed_in": "r²SCAN", "starting_structure": "a calculated one from the Alexandria database"}, "ground_state": {"method": "r²SCAN", "program": "dft", "energy_above_hull_meV_per_atom": 6, "magnetic_order": "none"}, "notes_on_the_results": {"notes": ["The free electrons' plasma energy is 2.54 eV (2.3 along a, 3.6 along b and 1.1 along c). The plasmon is given for light polarised along b, where the crystal conducts best. That polarisation's ε₁ first rises through zero at 0.77 eV, but with an ε₂ of 24 that is too damped to count as a plasmon. The lowest zero that is sharp, or has little loss, is the plasmon at 19.89 eV.", "Up to 8 eV, the mean ε₂ of the transitions between bands has a local peak of 22 at 2.5 eV. For light polarised along b, the ε₂ of the transitions between bands is already over 1 at 0.3 eV, the lowest energy that is looked at, so no onset is given. A clear window, in which it stays under 1 just above the plasmon, is looked for only where the plasmon lies under 5 eV.", "At 633 nm, depending on the polarisation, it reflects 45% along a, 43% along b and 51% along c, a contrast of 9 points by the unrounded values.", "The absorption of a small sphere of it in water has no strong, clear peak between 0.5 and 5 eV, but rises to 42 μm² per μm³ by 5 eV. The sphere's plasmon needs ε₁ near −3.5 and a small ε₂.", "From 0.3 eV, the lowest energy that is looked at, to 0.35 eV the crystal is hyperbolic: ε₁ is negative for one polarisation and positive for another, and in both larger in size than ε₂. The loss matters least at 0.30 eV, where ε is −19 + 35i along a, −96 + 79i along b and 18 + 11i along c. Its upper end is set by the negative ε₁, and just beyond it ε is −59 + 60i along b."]}, "run_times": {"this_property": ["r²SCAN single point with independent-particle optics (16 atoms, 240 k-points, 120-point k-mesh for the optics, 188 bands, k·p interpolation between the k-points): 2.5 min on 4 vCPUs (Intel Xeon)."]}}